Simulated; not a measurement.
{"formula": "GdGa6", "space_group": "P4/nbm", "property": "relaxed structure and formation energy", "method": {"name": "r²SCAN", "program": "dft", "known_error": "On alloys and other crystals with few anions or none in our tests, it missed measured formation enthalpies by 0.05 eV per atom and volumes by 1.5% on average. Its competing phases and elements may have used one too. Put on one zero, their energies agreed within 0.13 meV per atom in nine of ten, but about one magnetic run in fifty ended in another state."}, "notes": ["A learned potential took the relaxation's first steps, and DFT finished it. No distortion of lower symmetry was looked for, except any that an order of spins or orbitals brings, so the crystal may be unstable against one.", "The hull is built from a list of measured and predicted phases of these elements, in the same method. Most of those were relaxed by a learned potential and then loosely by DFT, which in a few left the potential's cell as it was.", "The states at the Fermi level are averaged over about 0.1 eV.", "A label such as Ga1 counts that element's sites, in the structure's order.", "The formation energy is relative to ferromagnetic hcp Gd and α-Ga.", "Our list of phases has no other structure of this formula, so none was compared.", "r²SCAN can choose the wrong magnetic order in a metal."], "structure": {"origin_choice": 2, "cell": {"a": 5.948, "c": 7.541}, "sites": [["Gd", "2c", 0.75, 0.25, 0], ["Ga", "4g", 0.25, 0.25, 0.1612], ["Ga", "8m", 0.0591, 0.9409, 0.3488]], "relaxed_in": "r²SCAN", "before_relaxation": {"source": "a calculated one from the Materials Project", "space_group": "P4/nbm", "origin_choice": 2, "cell": {"a": 5.942, "c": 7.551}, "sites": [["Gd", "2c", 0.75, 0.25, 0], ["Ga", "4g", 0.25, 0.25, 0.16], ["Ga", "8m", 0.0544, 0.9456, 0.3469]]}}, "values": {"formation_energy_eV_per_atom": -0.345, "energy_above_hull_meV_per_atom": 0, "cohesive_energy_eV_per_atom": 3.35, "band_gap_eV": 0.0, "states_at_fermi_level_per_eV_per_atom": 0.14, "unenhanced_sommerfeld_coefficient_mJ_per_K2_per_mol_of_atoms": 0.32, "density_g_per_cm3": 7.17, "volume_Å3_per_atom": 19.05, "magnetic_order": "antiferromagnetic", "kind_of_order_is_decided_in_this_method": true, "net_moment_μB_per_formula_unit": 0.0, "dimensions_of_bonding": 3, "is_polar": false, "nearest_neighbours_Å": {"Ga–Ga": 2.43, "Gd–Ga": 3.08}, "neighbours": {"Gd": "12 Ga (4 at 3.08 and 8 at 3.21 Å)", "Ga1": "5 Ga (1 at 2.43 and 4 at 2.58 Å) and 4 Gd at 3.21 Å", "Ga2": "10 Ga (3 at 2.49 to 2.58 and 7 at 3.06 to 3.22 Å) and 1 Gd at 3.08 Å"}, "lowest_mixture_of_other_formulas": [{"formula": "GdGa3", "space_group": "P6_3/mmc", "share_of_atoms": 0.571, "formation_energy_eV_per_atom": -0.574, "structure_is_from": "the Materials Project"}, {"formula": "Ga", "share_of_atoms": 0.429}], "energy_above_that_mixture_meV_per_atom": -17}, "notes_on_the_results": {"notes": ["The relaxed crystal is itself among the listed phases, one from the Materials Project, and the Materials Project or the COD lists a sample in its space group.", "Its electrons could fill whole bands, but these overlap the next by at least 1.02 eV."]}, "run_times": {"relaxation_and_ground_state": ["r²SCAN single point, 4 runs (14 atoms, spin-polarised): from 19 s (36 k-points) to 36 s (192 k-points, light settings) on 4 vCPUs (AMD EPYC), summing to 1.8 min.", "r²SCAN single point, 12 runs (spin-polarised): from 13 s (14 atoms, 250 k-points, light settings) to 65 s (28 atoms, 216 k-points) on 16 vCPUs (AMD EPYC), summing to 5.1 min.", "r²SCAN relaxation (14 atoms, 150 k-points, spin-polarised, 7 steps): 24 s on 16 vCPUs (AMD EPYC).", "r²SCAN single point with band energies (14 atoms, 432 k-points, bands at 90 k-points, spin-polarised): 52 s on 16 vCPUs (AMD EPYC).", "Together these used 1.8 vCPU-hours."]}}